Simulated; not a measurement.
{"formula": "Rb3AuBrCl", "space_group": "P2_1/m", "property": "electric field gradients and quadrupole couplings", "method": {"name": "r²SCAN+rVV10", "program": "dft", "known_error": "These runs use's own PAW data, which differ from the ground state's."}, "notes": ["The gradients are for atoms at rest. Vzz is the tensor's principal value of largest size. A coupling is the size of eQVzz/h, for the isotope's tabulated quadrupole moment Q (Stone, IAEA, INDC(NDS)-0833, 2021). A site's number counts its element's sites in the structure's order.", "Spin–orbit coupling is left out, which can move the gradients at and beside Au. In our tests it moved some heavy elements' by next to nothing, and Bi's in Bi₂Se₃ by over half.", "The remaining notes are on the crystal's structure and ground state.", "In our tests on compounds of Rh, Ir, Pd, Pt or Au with oxygen or a halogen, the gap in r²SCAN+rVV10 was typically 30 to 50% narrower than HSE06's, which may itself be too wide."], "caution": "Some of these results are doubtful; see the notes after them.", "values": {"sites": {"Rb1": {"Vzz_1e21_V_per_m2": -3.09, "asymmetry": 0.41, "isotope": "87Rb", "quadrupole_coupling_size_MHz": 9.98, "highest_NQR_line_MHz": 5.13}, "Rb2": {"Vzz_1e21_V_per_m2": -1.86, "asymmetry": 0.07, "isotope": "87Rb", "quadrupole_coupling_size_MHz": 6.02, "highest_NQR_line_MHz": 3.01}, "Rb3": {"Vzz_1e21_V_per_m2": -3.13, "asymmetry": 0.5, "isotope": "87Rb", "quadrupole_coupling_size_MHz": 10.1, "highest_NQR_line_MHz": 5.26}, "Au": {"Vzz_1e21_V_per_m2": 2.69, "asymmetry": 0.34, "Vzz_axis": "at 59° to its shortest bond (to Rb)", "isotope": "197Au", "quadrupole_coupling_size_MHz": 35.6, "highest_NQR_line_MHz": 18.1}, "Br": {"Vzz_1e21_V_per_m2": 2.83, "asymmetry": 0.84, "isotope": "79Br", "quadrupole_coupling_size_MHz": 21.2, "highest_NQR_line_MHz": 11.7}, "Cl": {"Vzz_1e21_V_per_m2": 0.8, "asymmetry": 0.85, "isotope": "35Cl", "quadrupole_coupling_size_MHz": 1.58, "highest_NQR_line_MHz": 0.879}}}, "structure": {"cell": {"a": 8.214, "b": 4.491, "c": 12.856, "beta": 102.42}, "sites": [["Rb", "2e", 0.05, 0.25, 0.155], ["Rb", "2e", 0.2631, 0.25, 0.4925], ["Rb", "2e", 0.5542, 0.25, 0.1548], ["Au", "2e", 0.6429, 0.25, 0.7001], ["Br", "2e", 0.8693, 0.25, 0.3588], ["Cl", "2e", 0.2335, 0.25, 0.9541]], "relaxed_in": "r²SCAN+rVV10", "starting_structure": "a calculated one from the Alexandria database"}, "ground_state": {"method": "r²SCAN+rVV10", "program": "dft", "energy_above_hull_meV_per_atom": 92, "magnetic_order": "none"}, "notes_on_the_results": {"notes": ["By Löwdin's projections in the DFT code, Au's d orbitals hold 9.96 electrons, and dxy + dx²−y² − (dxz + dyz)/2 − dz² is 0.00, with z along the axis of Vzz. These counts move charge from anions to cations, so they compare only between sites with like neighbours, and to about 0.03 electron. A positive imbalance makes Vzz more positive, but uneven p orbitals, which aren't counted, often outweigh it.", "The gradient at Au is less sure than the known error says. Those of linear gold(I) were 11 to 38% too small, and those of square-planar gold(III) up to 1.9 mm/s off, most of all where the measured one is near zero.", "Where the asymmetry is near 1, Vzz's sign and axis say little."]}, "run_times": {"this_property": ["r²SCAN+rVV10 single point with electric field gradients (12 atoms, 84 k-points): 28 s on 4 vCPUs (Intel Xeon).", "r²SCAN+rVV10 single point (12 atoms, 84 k-points): 19 s on 16 vCPUs (Intel Xeon).", "Together these used 6.9 vCPU-minutes."]}}